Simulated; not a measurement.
{"formula": "Cu2AlBSe4", "space_group": "I-4", "property": "point defect", "of": {"defect": "Cu on Al's site"}, "method": {"name": "r²SCAN supercell at one k-point, searched from several starting structures in PBEsol, corrected for its size, and set against HSE06's band edges", "program": "VASP 6.6.1, with our DFT code for the band edges and the permittivity, and pydefect 0.10.1 for the correction"}, "notes": ["The remaining notes are on the crystal's structure and ground state.", "r²SCAN puts Cu's and Ag's filled d levels too high, so such a compound's gap is typically 0.6 to 1.1 eV too narrow, and can close."], "caution": "Some of these results are doubtful; see the notes after them.", "values": {"host_band_gap_eV": 2.64, "stable_charges": null, "transition_levels": [{"charges": "0/-1", "above_valence_band_eV": null, "below_conduction_band_eV": null}, {"charges": "-1/-2", "above_valence_band_eV": null, "below_conduction_band_eV": null}], "formation_energy_with_fermi_level_at_valence_band_top_eV": {"0": null, "-1": null, "-2": 2.21, "-3": 5.43, "-4": null}, "formation_energy_with_fermi_level_in_mid_gap_eV": null, "growth_for_these_energies": {"favours_the_defect": "most", "chemical_potentials_from_elements_at_0_K_eV": {"Cu": -0.13, "Al": -2.26}, "in_equilibrium_with": ["the phases into which the crystal would decompose, in its place", "solid BSe from our own calculations", "solid CuAlSe₂ from the Materials Project", "solid Cu₃BSe₄ from Alexandria"]}, "unpaired_electrons": {"0": null, "-1": 1, "-2": 0}}, "structure": {"cell": {"a": 5.424, "c": 10.442}, "sites": [["Cu", "2a", 0, 0, 0], ["Cu", "2c", 0, 0.5, 0.25], ["Al", "2b", 0, 0, 0.5], ["B", "2d", 0, 0.5, 0.75], ["Se", "8g", 0.222, 0.2754, 0.8645]], "relaxed_in": "r²SCAN", "starting_structure": "a calculated one from the Open Quantum Materials Database"}, "ground_state": {"method": "r²SCAN", "program": "our DFT code", "energy_above_hull_meV_per_atom": 35, "magnetic_order": "none"}, "notes_on_the_results": {"notes": ["Charges from +2 to −4 were calculated, in a supercell of 48 atoms whose images lie 10.0 Å apart. There, at one mean-value k-point, away from Γ, VASP relaxed 24 defect structures with PBEsol, and then, with r²SCAN, the best at each charge that the defect held. A relaxation stops, often at its first step in the second functional, once it is predicted to gain under 4 meV more in the first or 8 meV in the second, and that gain is counted. One that runs out of steps may have up to 50 meV left. The size correction (after Kumagai and Oba) uses a static permittivity of 9.5.", "Aligned by the mean electrostatic potential, HSE06's valence-band top lies 0.63 eV below r²SCAN's, and its conduction-band bottom 0.16 eV above r²SCAN's, whose gap is 1.84 eV with the supercell's settings. Unless it is said below, a deep level stays put while those edges move, so its depth changes by that edge's shift.", "It isn't known whether the defect can turn positive.", "At a charge of −2, it has 4 Se at 2.39 Å, where Al had 4 Se at 2.40 Å. At a charge of −1, with one unpaired electron and 39% of the atoms' spin on one Cu and two Se, it has 4 Se at 2.39 Å, where Al had 4 Se at 2.40 Å. At a charge of 0, with two unpaired electrons and 38% of the atoms' spin on two Cu and three Se, it has 4 Se at 2.38 to 2.41 Å, where Al had 4 Se at 2.40 Å.", "At a charge of −4 it or the atoms near it can rearrange, but the best such structure that was found didn't come out stable: it has 4 Se at 2.38 to 2.41 Å, where Al had 4 Se at 2.40 Å, and one Cu atom has moved 0.9 Å off its site.", "These energies put the crystal 35 meV per atom above its competing phases of other formulas, so it is taken as level with them, which narrows the chemical potentials' range or fixes them.", "The following capture's numbers are only for information, and aren't settled, since the energy of one of its two charges isn't. At a charge of −2 the defect can capture a hole from the valence-band top, which frees 1.46 eV. The atoms then move, by 0.8 amu^½ Å in mass-weighted distance, and give 0.07 eV to phonons, so the emission peaks at 1.40 eV. Of that relaxation, 0.04 eV is the correction for the cell's size, mostly for the ions' polarisation beyond it. The motion and its forces are only those within the cell. They relax too little within the cell for the phonons' energy to be told from noise, but by a classical estimate the band is 0.14 eV wide at half its height at 300 K. As it came, that energy is 44 meV, for a Huang–Rhys factor of 1.5, which is only for information. The two states' parabolas cross 7.4 eV up, which is the classical barrier to capture without light. Any error in HSE06's gap passes into these energies. This isn't the light of a transition within Cu's own d or f shells, which wasn't calculated. With so little relaxation the barrier can't be told from noise either. In our tests in GaN, this method's emission peaks were 0.15 to 0.9 eV too low.", "At a charge of −4 at least one starting structure didn't settle, or rearranged the whole cell, and is left out. Where Cu has a partly filled d or f shell, its levels are less sure, since r²SCAN misplaces such a shell. The spin isn't settled, since with no unpaired electrons the charge of 0 lies only about 0.01 eV higher than with two.", "This method gives each carrier all of its band edge's move from r²SCAN to HSE06, or none of it, though a carrier may really take a part. Carriers that several atoms near the defect share are given none, which may leave the calculated state too low at a charge of +1, 0 and −1. Carriers in a wide orbital are given all of it, which raises the calculated state by 2.5 eV at a charge of +2 and 0.6 eV at +1, and may be too much. So the energy at a charge of +2, +1, 0 or −1 turns on that, and isn't settled. That leaves the list of stable charges and the levels (0/−1) and (−1/−2) unsettled.", "These numbers aren't settled, and are only for information. The charges that came out stable are 0, −1 and −2. With the Fermi level at the valence-band top, the formation energy came out at 1.96 eV at a charge of +2, 0.13 eV at +1, −0.10 eV at 0 and 0.74 eV at −1. Counted from the valence-band top, the runs put the level (0/−1) at 0.84 eV and the level (−1/−2) at 1.46 eV. In mid-gap the formation energy came out at −0.57 eV.", "With the Fermi level near enough to the conduction-band bottom its energy is below zero, so it would form until it had pushed the Fermi level back.", "The size correction reaches 2.5 eV, so the energy at a charge of −3 and −4 is less sure. Each charge's spin was chosen at a k-point that splits degenerate levels, and in PBEsol unless another came close there, so a higher one may be the true one. Only the nearest neighbours are listed, so longer bonds may be left out. HSE06 often makes so wide a gap too narrow, by a few tenths of an eV or, in the widest, by over 2 eV, so levels may lie further from one edge or both than is given, and one just inside the true gap may be missed. The edges' error also passes into the formation energies of charged states, and of those with a shallow or localised carrier.", "At one or more charges, the potentials at the distant atoms, on which the correction for the supercell's size is aligned, disagree among themselves. So that correction is unusually uncertain there, and the values that it's likeliest to spoil aren't given."], "on_the_method": {"known_error": "This sort of defect wasn't checked systematically, but donors' levels deeper than 0.1 eV were 0.4 eV from measured ones on average, and anion vacancies' 0.6 eV; formation energies were 0.5 eV off for Schottky and Frenkel pairs, nearly all in halides, and a like calculation of neutral oxygen vacancies was 0.8 eV off."}}, "run_times": {"this_property": ["Our DFT code, r²SCAN single point (8 atoms, 75 k-points): 7 s on 4 vCPUs (AMD EPYC).", "Our DFT code, HSE06 single point with band energies (8 atoms, 75 k-points, bands at 3 k-points): 53 s on 16 vCPUs (AMD EPYC).", "Our DFT code, r²SCAN single point with band energies (8 atoms, 128 k-points, bands at 4 k-points): 8 s on 4 vCPUs (AMD EPYC).", "Our DFT code, r²SCAN DFPT Γ-point phonons, permittivity and Born charges with their ground state (8 atoms, 5×5×5 k-mesh, further k-points of its own for the field's response): 35 s on 16 vCPUs (AMD EPYC).", "pydefect, finite-size charge corrections, 32 runs: 1 to 4 s each on 4 vCPUs (AMD EPYC), summing to 66 s.", "Its runs, timed or not, include those on the perfect crystal, and any on an element, but not those behind its hull of competing phases."]}}